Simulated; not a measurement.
{"formula": "Nb2FeIn", "space_group": "P4/mmm", "property": "Bader charges", "method": {"name": "r²SCAN, with Bader's analysis of the density", "program": "our DFT code", "known_error": "In our tests on over 100 crystals, our DFT code's and VASP's mean charges of an element differed by 0.01 e in the median, and by about 0.3 e at most, in perchlorates, where our DFT code's match a calculation with all the electrons."}, "notes": ["A Bader charge is not an oxidation state: in a salt it's usually smaller, and in an alloy it also counts how the atoms share the space.", "Our own script averages the atoms' charges, and gives any maximum of the density on a bond between two like atoms of a non-metal or metalloid to those atoms.", "Electrons between the atoms, as in an electride, count as an atom's unless the density has a maximum there.", "The remaining notes are on the crystal's structure and ground state.", "r²SCAN puts the magnetic metals Cr, Fe and Co too low in energy beside many of their compounds, so one that has been made can seem unstable, most of all where that element is among its competing phases.", "r²SCAN can give a metal moments that are too large, or that the real one lacks, and can choose the wrong order."], "caution": "The crystal's structure or ground state is in some doubt; see the notes after the results.", "structure": {"cell": {"a": 2.96, "c": 7.802}, "sites": [["Nb", "2g", 0, 0, 0.2061], ["Fe", "1c", 0.5, 0.5, 0], ["In", "1d", 0.5, 0.5, 0.5]], "relaxed_in": "r²SCAN", "starting_structure": "a calculated one from the Alexandria database"}, "values": {"mean_charges_e": {"Nb": 0.59, "Fe": -0.69, "In": -0.48}, "mean_basin_volumes_Å3": {"Nb": 16.3, "Fe": 14.1, "In": 21.6}}, "ground_state": {"method": "r²SCAN", "program": "our DFT code", "energy_above_hull_meV_per_atom": 71, "magnetic_order": "antiferromagnetic"}, "notes_on_the_results": {"notes": ["The remaining notes are on the crystal's structure and ground state.", "In its magnetic order, a distortion strains the crystal by up to 0.7%, which is averaged out in the structure that is given."]}, "run_times": {"this_property": ["Our DFT code, r²SCAN single point with Bader charges (8 atoms, 650 k-points, spin-polarised): 36 s on 16 vCPUs (AMD EPYC)."]}}